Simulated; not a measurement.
{"formula": "Ho3TaO7", "space_group": "C222_1", "property": "large polarons", "method": {"name": "r²SCAN, by Fröhlich's model and Feynman's solution of it, from the band masses, the Born charges and the vibrations at Γ", "program": "our DFT code", "known_error": "In our tests on six simple semiconductors and halides, the electrons' coupling lay within 20% of the value that follows from measurements in five (listed by Devreese, arXiv:cond-mat/0004497) and was half of it in CuCl (whose measured phonon we took from memory), and holes, edges of d or f bands and compounds of Pb, Bi or Po weren't tested; none of those tests used our PAW files with 4f in the core."}, "notes": ["Spin–orbit coupling is left out. Where an edge is made of the levels of Ta, other than s levels, it can change that carrier's mass severalfold, and the other values change with the mass.", "With 4f held in the core, the band edges are those of the other electrons, and the real crystal may have a 4f level between them.", "Masses are in electron masses, at the polar phonons' energy from each band edge, and α is the Fröhlich coupling. The model leaves out short-range forces, which can trap a carrier whatever its α.", "Here k is in the reciprocal vectors of the cell that is given.", "The remaining notes are on the crystal's structure and ground state.", "Ho is calculated as trivalent, with its 4f electrons held in the core, so their moment and levels are left out. Its PAW file is pslibrary's, regenerated with an added f projector that was set by agreement with VASP.", "The gap in r²SCAN is usually too narrow, but the 4f levels that are left out, above all Pr's and Tb's, can really lie inside a wide gap, and make the real one narrower still.", "The ground state's values with spin–orbit coupling are our DFT code's without it, plus the changes that VASP finds in r²SCAN, since our DFT code can't add it with our PAW files that hold 4f electrons in the core."], "caution": "Some of these results are doubtful; see the notes after them.", "values": {"electron_frohlich_coupling": 3.32, "electron_polaron_binding_meV": 247, "electron_polaron_mass_m_e": 3.9, "hole_frohlich_coupling": 3.84, "hole_polaron_binding_meV": 288, "hole_polaron_mass_m_e": 5.2, "mean_longitudinal_polar_phonon_meV": 71}, "structure": {"cell": {"a": 7.48, "b": 10.425, "c": 7.38}, "sites": [["Ho", "4a", 0.0354, 0, 0], ["Ho", "8c", 0.2322, 0.2679, 0.759], ["Ta", "4a", 0.5019, 0, 0], ["O", "4b", 0, 0.1292, 0.25], ["O", "4b", 0, 0.5699, 0.25], ["O", "4b", 0, 0.8607, 0.25], ["O", "8c", 0.1797, 0.371, 0.0448], ["O", "8c", 0.2063, 0.377, 0.4757]], "relaxed_in": "r²SCAN", "starting_structure": "a calculated one from the Materials Project"}, "ground_state": {"method": "r²SCAN", "program": "our DFT code", "energy_above_hull_meV_per_atom": 0, "magnetic_order_without_4f_moments": "none"}, "notes_on_the_results": {"notes": ["ε∞ is 4.21 and ε₀ is 21.8, and 1/ε∞ − 1/ε₀, as a mean over directions, is 0.192. The longitudinal polar modes that screen most lie between 53 and 93 meV.", "Electrons, at Γ: the conductivity mass is 1.7, and α uses ⟨√m⟩² = 1.5. Summed over the polar modes, α is 3.32, and with a mean phonon of 71 meV the length √(ħ/2mω) is 5.9 Å. The polaron is bound by 247 meV, and its mass is 3.9. With the band's anisotropy, the coupling adds to the polaron's mass, to first order, as α = 3.85 would in a round band. By direction and band, the masses run from about 0.73 to 3.1 or more, so one mass stands for them only roughly. So heavy a carrier, with so short a length, may really be a small polaron, which this model doesn't describe. The band is no ellipsoid, and by a rough estimate its warping could change the polaron's mass by a tenth to a fifth.", "Holes, at the zone-boundary point k = (0, 1, 0): the conductivity mass is 2.0, and α uses ⟨√m⟩² = 2.0. Summed over the polar modes, α is 3.84, and with a mean phonon of 71 meV the length √(ħ/2mω) is 5.2 Å. The polaron is bound by 288 meV, and its mass is 5.2. So heavy a carrier, with so short a length, may really be a small polaron, which this model doesn't describe.", "Each band within 0.12 eV of an edge is calculated out to 0.4 Å⁻¹ from it, and interpolated smoothly between the calculated directions. The conductivity mass is from the carriers' mean squared speed in those bands, by Boltzmann's weights. Their kT is set to two fifths of the phonons' energy, so that a parabolic band's current would be carried at that energy.", "For the coupling and the range of masses, a band is taken as a parabola in each direction, which understates α and the polaron's mass where it flattens further out. Where it doesn't reach the phonons' energy, the parabola is fitted where it comes nearest to that, and is rough. In the coupling, a split-off band counts by its Boltzmann factor at 300 K, or is left out if it's over 0.04 eV away and flat in some direction. A polaron's mass is the conductivity mass times the factor that Feynman's whole solution gives for the ellipsoid that best fits its band."]}, "run_times": {"this_property": ["Our DFT code, r²SCAN DFPT Γ-point phonons, permittivity and Born charges with their ground state (22 atoms, 36 k-points, 144-point k-mesh for the field's response in a reduced basis): 8.2 min on 16 vCPUs (AMD EPYC).", "Our DFT code, r²SCAN single point with band energies, 2 runs (22 atoms, 36 k-points, bands at 56 k-points): 14 to 15 s each on 16 vCPUs (AMD EPYC).", "Our DFT code, r²SCAN single point with band energies, 3 runs (22 atoms, 36 k-points): from 19 s to 21 s (both of those: bands at 10 k-points) on 4 vCPUs (AMD EPYC), summing to 61 s.", "Together these used 2.4 vCPU-hours."]}}